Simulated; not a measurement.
{"formula": "Sr2PdAgN", "space_group": "P4/mmm", "property": "relaxed structure and formation energy", "method": {"name": "r²SCAN", "program": "dft", "known_error": "On compounds other than oxides and halides in our tests, it missed measured formation enthalpies by 0.06 eV per atom and volumes by 1.6% on average. Its competing phases and elements may have used any of our builds. Put on one zero, their energies agreed within 0.13 meV per atom in nine of ten, but about one magnetic run in fifty ended in another state."}, "notes": ["A learned potential took the relaxation's first steps, and DFT finished it. No distortion of lower symmetry was looked for, except any that an order of spins or orbitals brings, so the crystal may be unstable against one.", "The hull is built from a list of measured and predicted phases of these elements, in the same method. Most of those were relaxed by a learned potential and then loosely by DFT, which in a few left the potential's cell as it was.", "In our tests the cohesive energies of 22 transition metals missed by 0.4 eV per atom on average, and a compound carries its elements' errors in proportion.", "The states at the Fermi level are averaged over about 0.1 eV.", "The formation energy is relative to fcc Sr (ferromagnetic in r²SCAN, unlike the real metal; the moments lower that metal by about 8 meV per Sr atom), fcc Pd (ferromagnetic in r²SCAN, unlike the real metal; the moments lower that metal by about 10 meV per Pd atom), fcc Ag and N₂ molecules.", "Our list of phases has no other structure of this formula, so none was compared."], "caution": "Some of these results are doubtful; see the notes after them.", "values": {"formation_energy_eV_per_atom": -0.456, "energy_above_hull_meV_per_atom": 105, "cohesive_energy_eV_per_atom": 3.53, "band_gap_eV": 0.0, "states_at_fermi_level_per_eV_per_atom": 0.35, "unenhanced_sommerfeld_coefficient_mJ_per_K2_per_mol_of_atoms": 0.82, "density_g_per_cm3": 5.96, "volume_Å3_per_atom": 22.5, "magnetic_order": "antiferromagnetic", "kind_of_order_is_decided_in_this_method": false, "net_moment_μB_per_formula_unit": 0.0, "dimensions_of_bonding": 3, "is_polar": false, "nearest_neighbours_Å": {"Pd–N": 2.0, "Sr–N": 2.65, "Sr–Ag": 3.32}, "neighbours": {"Sr": "2 N at 2.65 Å (180° apart), 4 Pd at 3.32 Å and 4 Ag at 3.32 Å", "Pd": "2 N at 2.00 Å (180° apart) and 8 Sr at 3.32 Å", "Ag": "8 Sr at 3.32 Å", "N": "2 Pd at 2.00 Å (180° apart) and 4 Sr at 2.65 Å [NPd₂Sr₄ octahedron]"}, "shortest_distances_of_other_pairs_Å": {"Sr–Sr": 3.75, "Pd–Ag": 3.75, "Pd–Pd": 3.99, "Ag–Ag": 3.99}, "lowest_mixture_of_other_formulas": [{"formula": "SrN", "space_group": "C2/m", "share_of_atoms": 0.3, "formation_energy_eV_per_atom": -0.679, "structure_is_from": "the Materials Project"}, {"formula": "SrPd2", "space_group": "Fd-3m", "share_of_atoms": 0.3, "formation_energy_eV_per_atom": -0.661, "structure_is_from": "the Materials Project"}, {"formula": "Sr6Ag16N", "space_group": "Im-3m", "share_of_atoms": 0.287, "formation_energy_eV_per_atom": -0.285, "structure_is_by_analogy": true}, {"formula": "Sr2N", "space_group": "R-3m", "share_of_atoms": 0.113, "formation_energy_eV_per_atom": -0.683, "structure_is_from": "the Materials Project"}], "energy_above_that_mixture_meV_per_atom": 105}, "structure": {"cell": {"a": 5.309, "c": 3.99}, "sites": [["Sr", "2e", 0, 0.5, 0.5], ["Pd", "1a", 0, 0, 0], ["Ag", "1c", 0.5, 0.5, 0], ["N", "1b", 0, 0, 0.5]], "relaxed_in": "r²SCAN", "before_relaxation": {"source": "a calculated one from the Alexandria database", "space_group": "P4/mmm", "cell": {"a": 5.373, "c": 4.007}, "sites": [["Sr", "2e", 0, 0.5, 0.5], ["Pd", "1a", 0, 0, 0], ["Ag", "1c", 0.5, 0.5, 0], ["N", "1b", 0, 0, 0.5]]}}, "notes_on_the_results": {"notes": ["The magnetic order is undecided, since the lowest states are too close to rank with confidence. Only some starts reach its moments, and DFT often gives such a metal moments that the real one lacks, so this one's may not be real."]}, "run_times": {"relaxation_and_ground_state": ["The learned potential PET-MAD, first guess at the structure, which DFT may not use (5 atoms): 17 s on 4 vCPUs (AMD EPYC).", "r²SCAN single point, 16 runs: from 4 s (5 atoms, 300 k-points, light settings) to 62 s (10 atoms, 160 k-points, spin-polarised, light settings) on 4 vCPUs, summing to 4.9 min.", "r²SCAN relaxation (5 atoms, 320 k-points, 4 steps): 15 s on 4 vCPUs (Intel Xeon).", "r²SCAN relaxation, 3 runs (10 atoms, spin-polarised): from 16 s (160 k-points, 3 steps) to 43 s (400 k-points, 3 steps) on 16 vCPUs (Intel Xeon), summing to 88 s.", "r²SCAN single point with band energies (10 atoms, 400 k-points, bands at 119 k-points, spin-polarised): 16 s on 16 vCPUs (AMD EPYC).", "Together these used 49 vCPU-minutes."]}}